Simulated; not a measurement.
{"formula": "Rb4PuF10", "space_group": "P4/m", "property": "refractive index and optical absorption", "method": {"name": "r²SCAN by independent particles, moved to HSE06's gap, without excitons, local fields, phonons or spin–orbit coupling", "program": "dft", "known_error": "We have no test on magnets, and in our tests on 54 other crystals with direct gaps over 1.2 eV, it missed the refractive index measured below the gap by 3% on average."}, "notes": ["Spin–orbit coupling, which is left out, splits a partly filled f shell, and may change the gap and this spectrum markedly.", "The onsets share the error of HSE06's gap. We have no test on such magnets, and in our tests on four magnetic dioxides of actinides HSE06 missed the measured gap by 0.3 eV on average.", "The remaining notes are on the crystal's structure and ground state.", "A partly filled 5f shell has several states in r²SCAN, and a calculation can end in one that is up to 0.1 eV per atom above the lowest, with another gap and another ranking of the magnetic orders. An order of the 5f electrons can distort a crystal far more here than it really does: in our tests it strained a cubic one by 3.5%.", "r²SCAN puts the filled 5f levels of plutonium too high and the empty ones too low, so the real gap may be much wider than r²SCAN's, as it was by 1.5 to 2 eV in our tests of three dioxides.", "With spin–orbit coupling a gap in r²SCAN is usually too narrow, so it needn't be nearer the real one than the gap without.", "r²SCAN can choose the wrong magnetic order, or give one to a crystal that really has none."], "caution": "Some of these results are doubtful; see the notes after them.", "values": {"refractive_index_at_long_wavelengths": 1.5, "electronic_permittivity": 2.24, "refractive_index_at_589_nm": 1.51, "refractive_index_at_589_nm_by_polarisation": {"across c": 1.49, "along c": 1.56}, "birefringence_at_long_wavelengths": 0.067, "birefringence_at_589_nm": 0.078, "abbe_number": 38, "onset_of_direct_absorption_at_1_per_μm_eV": 5.08, "onset_above_band_gap_eV": 1.32, "onset_of_direct_absorption_at_10_per_μm_eV": 5.15, "direct_absorption_at_589_nm_per_μm": 0, "efficiency_of_an_ideal_solar_cell_0.5_μm_thick_by_direct_absorption_percent": 0.1}, "structure": {"cell": {"a": 9.883, "c": 6.032}, "sites": [["Rb", "4j", 0.1967, 0.4057, 0], ["Rb", "4k", 0.1293, 0.7258, 0.5], ["Pu", "1a", 0, 0, 0], ["Pu", "1d", 0.5, 0.5, 0.5], ["F", "4i", 0, 0.5, 0.3346], ["F", "8l", 0.0638, 0.1698, 0.2055], ["F", "8l", 0.3425, 0.5875, 0.2901]], "relaxed_in": "r²SCAN", "starting_structure": "a calculated one from the Alexandria database"}, "ground_state": {"method": "r²SCAN", "program": "dft", "energy_above_hull_meV_per_atom": 19, "magnetic_order": "ferromagnetic", "kind_of_order_is_decided_in_this_method": false}, "notes_on_the_results": {"notes": ["Every transition is moved up by 2.47 eV, which makes the least direct gap 3.78 eV, as in HSE06. That is also its band gap, to within 0.02 eV.", "The transition across r²SCAN's least direct gap, at R, is forbidden or nearly so: its Kane energy 2|p|²/m is under 0.01 eV. The first transition at that point whose mean Kane energy is 1 eV or more lies 2.02 eV higher.", "Direct absorption that is under 1 per μm, but can still matter in a thick piece, begins at the least direct gap of 3.78 eV.", "Some polarisation reaches 1 per μm at 3.88 eV, but from 3.99 to 4.79 eV none does, and only at 5.09 eV do they all. By axis, it is first reached at 5.09 eV across c and 3.88 eV along c. In between, the strongest absorption falls back to 0.00 per μm, at 4.46 eV.", "Up to 11 eV, the mean ε₂, smoothed by 0.1 eV, has 8 peaks, of which the lowest in energy and the most prominent are 0.74 at 5.2 eV, 2.5 at 5.8 eV, 2.0 at 7.3 eV and 1.3 at 9.3 eV.", "The shift exceeds the gap that it corrects, so the strength of the absorption near the edge is uncertain. Where that absorption is strong, the index is uncertain too, even at long wavelengths. In a magnet one shift for all transitions is crude, and those within an ion's own shell, which colour many such crystals, are missing. With Pu, spin–orbit coupling could lower the edge by anything from almost nothing to about 1.2 eV, and no value from this spectrum is corrected for that. If p, d or f levels of Pu form a band edge, spin–orbit coupling mixes them, which can brighten a weak or forbidden transition, though not one that parity forbids, and can shrink the spread between polarisations. r²SCAN misplaces the f levels of Pu, so the transitions from or to them are unreliable.", "A weaker band lies below the main absorption, and the onset at 1 per μm may be either's.", "The remaining notes are on the crystal's structure and ground state.", "The crystal's relaxation began in space group I4/m with 15 atoms in the primitive cell, and didn't keep that symmetry.", "The ground state's moments on plutonium are the spins alone, without the orbital moments that spin–orbit coupling brings. The real moments on plutonium, and their order, may be quite different, or they may vanish.", "The magnetic order is undecided, since the lowest states are too close to rank with confidence."]}, "run_times": {"this_property": ["HSE06 single point with band energies (30 atoms, 16 k-points, bands at 1 k-point, spin-polarised): 9.1 min on 16 vCPUs (AMD EPYC).", "HSE06 single point with band energies (30 atoms, 16 k-points, bands at 1 k-point, spin-polarised): 3.9 min on 32 vCPUs (AMD EPYC).", "PBEsol+U single point, 2 runs (30 atoms, 8 k-points, spin-polarised): 39 to 41 s each on 4 vCPUs (AMD EPYC).", "PBEsol+U search for the lowest filling of the orbitals (30 atoms, 8 k-points, spin-polarised, light settings): 5.7 min on 4 vCPUs (AMD EPYC).", "r²SCAN single point with independent-particle optics, 2 runs (30 atoms, 72 k-points, spin-polarised): 74 s (1 k-point for the optics, 66 empty bands) and 11 min (138 empty bands, k·p interpolation between the k-points) on 16 vCPUs (AMD EPYC).", "Together these used 8.3 vCPU-hours."]}}